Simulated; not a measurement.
{"formula": "SrPt6P2", "space_group": "Pa-3", "property": "electric field gradients and quadrupole couplings", "method": {"name": "r²SCAN", "program": "dft", "known_error": "In our tests on 74 crystals, 83 quadrupole couplings of various elements lay typically 10% from the measured ones, and within 25% four times in five, though small ones can be far off."}, "notes": ["The gradients are for atoms at rest. Vzz is the tensor's principal value of largest size. A coupling is the size of eQVzz/h, for the isotope's tabulated quadrupole moment Q (Stone, IAEA, INDC(NDS)-0833, 2021).", "Spin–orbit coupling is left out, which can move the gradients at and beside Pt. In our tests it moved some heavy elements' by next to nothing, and Bi's in Bi₂Se₃ by over half."], "caution": "Some of these results are doubtful; see the notes after them.", "values": {"sites": {"Sr": {"Vzz_1e21_V_per_m2": -2.64, "asymmetry": 0.0, "Vzz_axis": "along ⟨111⟩", "isotope": "87Sr", "quadrupole_coupling_size_MHz": 19.4, "highest_NQR_line_MHz": 3.24}, "Pt": {"Vzz_1e21_V_per_m2": null}, "P": {"Vzz_1e21_V_per_m2": -1.68, "asymmetry": 0.0}}}, "structure": {"cell": {"a": 8.516}, "sites": [["Sr", "4a", 0, 0, 0], ["Pt", "24d", 0.0772, 0.158, 0.6562], ["P", "8c", 0.305, 0.305, 0.305]], "relaxed_in": "r²SCAN", "starting_structure": "a measured one from the Crystallography Open Database"}, "ground_state": {"method": "r²SCAN", "program": "dft", "energy_above_hull_meV_per_atom": 0, "magnetic_order": "none"}, "notes_on_the_results": {"notes": ["In 10²¹ V/m², Vzz comes out as −8.56 (asymmetry 0.55) at Pt. That isn't given as a value, since it's what is left of large parts that cancel, on which our codes have disagreed.", "Among the atoms of Sr, Vzz lies along 4 different directions.", "At P, a coarser mesh of k-points may change the gradient by up to a quarter, or by 0.04 × 10²¹ V/m² where it is small."]}, "run_times": {"this_property": ["r²SCAN single point with electric field gradients, 2 runs (36 atoms): 14 s (5×5×5 k-mesh) and 24 s (250 k-points) on 16 vCPUs (AMD EPYC)."]}}